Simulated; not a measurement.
{"formula": "La3EuHf4O14", "space_group": "R-3m", "property": "magnetic ground state among collinear orders", "method": {"name": "r²SCAN", "program": "dft", "known_error": "On compounds whose moments are Eu's in our tests, it told rightly whether a magnet has a net moment or is an antiferromagnet in 40 of 65, gave a net moment to 25 of the 51 antiferromagnets, and gave moments to all 6 that have no magnetic order. Its competing phases and elements may have used any of our builds. Put on one zero, their energies agreed within 0.13 meV per atom in nine of ten, but about one magnetic run in fifty ended in another state."}, "notes": ["The moments are spins alone, and a site's is that within a sphere whose radius is about 0.4 of its atom's shortest bond.", "A label such as O1 counts that element's sites, in the structure's order.", "The values with spin–orbit coupling rest on a further run, with no atom moved and the spins started along c. All the others leave it out.", "r²SCAN puts Eu's filled 4f levels too high, which narrows the gap of a compound of divalent Eu or closes it, and its volume can be 5% too small. It also binds trivalent Eu too weakly, by about 0.6 eV for each Eu atom beyond its usual error, in our test against measurement.", "Beside the open 4f shell of trivalent Ce, Eu or Yb, the gap in r²SCAN usually opens at the 4f levels, and was 4 to 8 times too narrow in our tests on five oxides."], "caution": "Some of these results are doubtful; see the notes after them.", "values": {"magnetic_order": "ferromagnetic", "kind_of_order_is_decided_in_this_method": false, "net_moment_μB_per_formula_unit": 6.0, "magnetisation_T": 0.23, "site_moments_μB": {"Eu": 5.98, "O1": -0.03}, "with_spin_orbit": {"sizes_of_spin_moments_μB": {"Eu": 5.95}, "net_spin_moment_μB_per_formula_unit": 5.98}, "without_it_on_the_same_k_points": {"sizes_of_spin_moments_μB": {"Eu": 5.98}, "net_spin_moment_μB_per_formula_unit": 6.0}, "list_of_orders": [{"order": "parallel spins", "energy_meV_per_magnetic_atom": 0}, {"order": "spins opposed in 1/3 of the Eu–Eu pairs at 7.58 Å", "energy_meV_per_magnetic_atom": 0.2}, {"order": "spins opposed in all of the Eu–Eu pairs at 7.58 Å", "energy_meV_per_magnetic_atom": 0.3}, {"order": "spins opposed in 2/3 of the Eu–Eu pairs at 7.58 Å", "energy_meV_per_magnetic_atom": 0.3}]}, "structure": {"cell": {"a": 7.587, "c": 18.561}, "sites": [["La", "9d", 0.5, 0, 0.5], ["Eu", "3a", 0, 0, 0], ["Hf", "3b", 0, 0, 0.5], ["Hf", "9e", 0.5, 0, 0], ["O", "6c", 0, 0, 0.1212], ["O", "18h", 0.1372, 0.8628, 0.4436], ["O", "18h", 0.1379, 0.8621, 0.6933]], "relaxed_in": "r²SCAN", "starting_structure": "a guess, made by putting other elements into another crystal's structure, and relaxing or resizing it with learned potentials"}, "ground_state": {"method": "r²SCAN", "program": "dft", "energy_above_hull_meV_per_atom": 0}, "notes_on_the_results": {"notes": ["By their coarse meshes of k-points, the list's energies can be several meV off.", "Its Eu has a moment of about 6 μB, which marks it as trivalent, or nearly so. The real trivalent ion has no moment in its ground state, since its orbital moment, which is left out here, cancels its spin. r²SCAN also puts its one empty majority-spin 4f level at or just above the Fermi level, which closes any real gap or makes it far too narrow.", "The magnetic order is undecided, since the lowest states are too close to rank with confidence. One of them has opposed spins and no net moment, and the values are for another. The spins lie 7.6 Å or more apart and hardly couple, so they would be paramagnetic at all but the lowest temperatures.", "This is the lowest state found from four collinear starts. The list's distances and energies, per Eu, are from rougher runs with fewer k-points, on the structure relaxed from parallel spins. With the full k-points, and relaxed only where that promised a gain, the best other state lies 0.2 meV per Eu higher. The gap depends on the order: in r²SCAN and on the same k-points, another state, with opposed spins and no net moment, has a gap that is 0.07 eV wider."]}}